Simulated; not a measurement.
{"formula": "Ge3O4", "space_group": "P4_2/mbc", "property": "point defect", "of": {"defect": "F on O's site", "site": ["O", "8g", 0.3318, 0.8318, 0.25]}, "method": {"name": "DD-RSH-CAM supercell at one k-point, with the atoms held where r²SCAN left them after a search in PBEsol, and corrected for its size", "program": "VASP 6.6.1, with our DFT code for the band gap and the permittivities, and pydefect 0.10.1 for the correction", "known_error": "Seventeen donors' levels were 0.19 eV from measured ones on average, but the six deeper than 0.1 eV were 0.4 off and the worst 1.7."}, "notes": ["VASP then ran DD-RSH-CAM on four of the defect's structures and on the perfect cell, with the atoms held. Those are the states that were stable in r²SCAN or might become so, and the hybrid hasn't tested any other charge. The valence-band top is the perfect cell's highest level, moved by r²SCAN's step from its k-point to the true top, and the gap of 3.9 eV is DD-RSH-CAM's by our DFT code. DD-RSH-CAM's share of exact exchange falls from 100% at short range to 21% at long range, which is the inverse of the crystal's electronic permittivity, and is half way between at 0.4 Å.", "Only the nearest neighbours are listed, so longer bonds may be left out.", "In our tests on nine oxides of Zn, Cd or main-group metals, DD-RSH-CAM's gap was always wider than the measured one, by 0.7 eV on average. So this gap may be too wide, and levels may lie nearer one edge or both than is given.", "The remaining notes are on the crystal's structure and ground state.", "The gap in r²SCAN is typically 20 to 30% too narrow, by our tests."], "caution": "The crystal's structure or ground state is in some doubt; see the notes after the results.", "structure": {"cell": {"a": 8.042, "c": 5.641}, "sites": [["Ge", "4d", 0, 0.5, 0.25], ["Ge", "8h", 0.1479, 0.1674, 0], ["O", "8g", 0.3318, 0.8318, 0.25], ["O", "8h", 0.1023, 0.6203, 0]], "relaxed_in": "r²SCAN", "starting_structure": "a guess, made by putting other elements into another crystal's structure, and relaxing or resizing it with learned potentials"}, "values": {"host_band_gap_eV": 3.87, "stable_charges": [1, -1], "transition_levels": [{"charges": "+1/-1", "above_valence_band_eV": 2.58, "below_conduction_band_eV": 1.29}]}, "ground_state": {"method": "r²SCAN", "program": "our DFT code", "energy_above_hull_meV_per_atom": 100, "magnetic_order": "none"}, "notes_on_the_results": {"notes": ["Charges from +1 to −1 were calculated, in a supercell of 56 atoms whose images lie 9.8 Å apart. There, at one mean-value k-point, away from Γ, VASP relaxed 13 defect structures with PBEsol, and then, with r²SCAN, the best at each charge that the defect held. A relaxation stops, often at its first step in the second functional, once it is predicted to gain under 4 meV more in the first or 8 meV in the second, and that gain is counted. One that runs out of steps may have up to 50 meV left. The size correction (after Kumagai and Oba) uses a static permittivity of 12.1 to 15.7 by axis. Of two sites it is on the one that is lowest at a charge of +1, by 0.14 eV in PBEsol. Its other charges were started only there, and on another site its levels may differ.", "As the Fermi level rises through the gap, the defect's charge goes from +1 to −1. (+1/−1) lies 2.58 eV above the valence-band top and 1.29 eV below the conduction-band bottom. It takes more than one electron at once (negative U), and there the charge 0 lies 0.28 eV higher.", "Counting from the valence-band top, the study from r²SCAN's energies, in HSE06's gap of 3.2 eV, has (+1/−1) at 1.99 eV. That puts (+1/−1) 1.19 eV below HSE06's conduction-band bottom.", "At a charge of +1, it has 3 Ge at 2.09 to 2.16 Å, where O had 3 Ge at 1.91 to 1.94 Å. At a charge of −1, it has 2 Ge at 1.93 to 2.21 Å, where O had 3 Ge at 1.91 to 1.94 Å (of which 1 Ge is now 2.77 Å away), and lies 1.3 Å off the site.", "The remaining notes are on the crystal's structure and ground state.", "Learned potentials relaxed some other structures of this formula and put them higher, and DFT didn't calculate them, so one may still be lower."]}, "run_times": {"this_property": ["Our DFT code, r²SCAN DFPT permittivity and Born charges with their ground state (28 atoms, 48 k-points, further k-points of its own for the field's response): 32 s on 16 vCPUs (AMD EPYC).", "Our DFT code, RPA@r²SCAN dielectric matrix at one q-point with its ground state (28 atoms, 2 k-points, 1,522 empty bands, 150 eV screening cutoff): 67 s on 16 vCPUs (AMD EPYC).", "Our DFT code, DD-RSH-CAM single point (28 atoms, 36 k-points): 2.0 min on 16 vCPUs (AMD EPYC).", "Our DFT code, DD-RSH-CAM's screened stand-in single point with band energies (28 atoms, 36 k-points, bands at 1 k-point): 2.4 min on 16 vCPUs (AMD EPYC).", "Our DFT code, r²SCAN single point (28 atoms, 24 k-points): 11 s on 4 vCPUs (AMD EPYC).", "Our DFT code, HSE06 single point with band energies (28 atoms, 36 k-points, bands at 1 k-point): 1.9 min on 16 vCPUs (AMD EPYC).", "Our DFT code, r²SCAN single point with band energies (28 atoms, 54 k-points, bands at 4 k-points): 18 s on 4 vCPUs (AMD EPYC).", "Our DFT code, r²SCAN DFPT Γ-point phonons, permittivity and Born charges with their ground state (28 atoms, 48 k-points, further k-points of its own for the field's response): 1.8 min on 16 vCPUs (AMD EPYC).", "pydefect, finite-size charge corrections, 19 runs: 2 s each on 4 vCPUs (AMD EPYC), summing to 38 s.", "Its runs, timed or not, include those on the perfect crystal, and the semilocal search for the defect's structures."]}}